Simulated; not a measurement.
{"material": "amorphous WO₃", "defect": "Co in place of W", "method": "These results are calculated by density functional theory, in the hybrid HSE06 unless a key names another functional. The film is modelled by 6 periodic cells, with no surface, which were chosen from 7 for a low energy and a wide gap. First the learned potential PET-MAD-S 1.6 quenched them from the melt at about 70 K/ps, with springs to keep hot anions from pairing. r²SCAN then aged each by keeping whichever of over 100 local disturbances lowered it, and r²SCAN+rVV10 relaxed it to zero stress. Plain r²SCAN then relaxed its atoms once more. Each site is a random W atom of a cell. The film only relaxes about the defect, and isn't melted or annealed with it, so an impurity that was there during growth may be bonded otherwise. Our plane-wave PAW DFT code relaxed each charge at fixed volume and spin, first in r²SCAN (500 eV) from distorted starts and from the neighbouring charges' structures, and then in HSE06 (450 eV) from the best of those, at Γ. Spin–orbit coupling and zero-point motion are left out. Charged cells have Kumagai and Oba's correction, and vertical levels that of Gake et al., both in our own code, with the film's dielectric constants from perturbation theory in r²SCAN, at Γ in one to three of its cells.", "known_error": "In our tests, mostly on vacancies, H and main-group guests in oxides and nitrides, a site's thermodynamic level in HSE06 moved by 0.05 eV in VASP at the same structures (root mean square), by 0.2 in a cell four times as large, and by 0.2 with 60% more starts, which moved a mean of six sites by 0.1. Most hardly moved, and a few by 1 eV or more. Those starts moved HSE06's vertical levels by 0.4 eV, and formation energies in both HSE06 and r²SCAN by 0.2, apart from two sites in Si₃N₄. Where we compared them, HSE06's gaps of such cells lay from about 1.5 eV under measured ones (SiO₂ and AlN) to about 1 over (Nb₂O₅), so whether a level near an edge is in a real film's gap isn't settled.", "check_against_measurements": "In HSE06, eleven vertical levels in amorphous oxides were 0.9 eV from measured absorption, photoemission and detrapping energies (root mean square), which misses our bar of 0.6, though an absorption also has the attraction that these leave out. The error in a change was 1.2 eV, against 2.1 for predicting none. HSE06's thermodynamic levels in two silicate glasses failed against redox potentials in melts: under 80% of pairs were in order, and changes were worse than predicting none. A melt compensates each charge and these cells don't, and the errors follow the defect's charge, by about 1 eV for each unit.", "definitions": "A level is the Fermi level at which two relaxed charges are equal in energy, whatever barrier lies between them. A vertical level keeps the atoms of its first charge, and has no attraction between electron and hole. Each method's edges are its own highest filled and lowest empty levels of the same cell with nothing added. They can be tail states, and they and the film's own traps can lie on the miscoordinated atoms that a fast quench leaves. U is the level at which a charge gains an electron less that at which it loses one. It is given only at sites where every carrier is on or beside the defect, and the spin on the Co changes in both steps with no bond between anions made or broken, so its mean needn't be the difference of the mean levels. A carrier counts as spread if under about half of it lies in a sphere of 15 atoms' volume. So small a cell can't hold a shallow, hydrogen-like state. A state with no unpaired electron is spin-restricted. Each method has its own state of each charge, which is the lowest that it found, except that one with a spread carrier has to be 0.7 eV lower to count, and one with a carrier trapped elsewhere 0.5 eV. Charges that weren't tried can be lower, as the film itself can trap further carriers. A bond is any contact within 0.45 Å of the covalent radii's sum that no third atom bridges at over 80°. Formation energies have the Fermi level at the method's own valence edge, and exchange atoms with fcc Co and bcc W. They leave out what the glass itself gained, where undoing the defect shows a gain. If the Co held all the change, its formal valence would be the charge plus 6. An atom's spin or share is that in its Voronoi cell.", "charges_tried": ["0", "−1", "−2", "−3", "−4"], "charges_left_out_as_too_large_for_the_cell": ["−5"], "site": "6 of 6", "place_angstrom": [0.79, 9.82, 12.6], "bonds_of_the_W_that_was_there_in_r2scan": "O at 1.82, O at 1.83, O at 1.85, O at 1.93, O at 2.01, O at 2.09 Å", "the_host_cells_atoms_by_number_of_bonds_in_r2scan": {"O": {"1": 21, "2": 57, "3": 3}, "W": {"4": 4, "5": 10, "6": 13}}, "structure_before_relaxing_made_from_the_r2scan_host": {"lattice_angstrom": [[12.818, -0.626, 0.386], [-0.634, 13.418, -0.146], [0.397, -0.143, 13.068]], "positions_angstrom": {"O1": [1.51, 5.16, 4.54], "O2": [4.55, 10.48, 3.05], "O3": [9.74, 9.79, 2.03], "O4": [10.99, 12.22, 1.37], "O5": [0.11, 6.34, 6.6], "O6": [12.67, 10.28, 1.4], "O7": [3.08, 13.55, 7.87], "O8": [0.74, 8.16, 2.77], "O9": [7.07, 10.0, 2.17], "O10": [9.64, 12.09, 12.38], "O11": [1.46, 9.26, 10.87], "O12": [0.06, 8.62, 5.39], "O13": [5.07, 10.85, 0.42], "O14": [7.03, 4.53, 1.47], "O15": [9.37, 3.43, 2.21], "O16": [4.3, 1.3, 5.7], "O17": [1.73, 8.74, 7.62], "O18": [1.25, 0.39, 7.02], "O19": [3.68, 3.66, 4.48], "O20": [5.0, 13.12, 2.47], "O21": [11.99, 0.79, 12.95], "O22": [4.02, 8.7, 11.58], "O23": [7.78, 6.25, 3.57], "O24": [12.68, 12.21, 3.57], "O25": [4.4, 11.35, 11.08], "O26": [12.05, 1.22, 8.35], "O27": [1.98, 10.83, 3.9], "O28": [2.11, 11.34, 6.67], "O29": [3.83, 9.26, 5.94], "O30": [6.47, 2.17, 0.2], "O31": [-1.19, 9.17, 7.66], "O32": [0.16, 3.59, 6.24], "O33": [1.64, 0.34, 9.79], "O34": [12.13, 8.07, 13.01], "O35": [10.97, 7.43, 2.47], "O36": [5.68, 8.25, 3.86], "O37": [4.65, 11.35, 7.49], "O38": [1.65, 1.95, 4.9], "O39": [4.26, 2.11, 2.54], "O40": [10.07, 9.41, 12.48], "O41": [11.84, 9.55, 3.78], "O42": [2.25, 11.33, 9.26], "O43": [6.48, 0.33, 7.08], "O44": [8.61, 3.79, -0.59], "O45": [3.12, 0.14, 3.64], "O46": [8.27, 9.63, 4.52], "O47": [7.62, 7.46, 6.26], "O48": [11.5, 10.67, 6.2], "O49": [10.76, 1.0, 2.56], "O50": [3.85, 9.32, 8.99], "O51": [3.88, 8.53, 1.45], "O52": [2.83, 11.77, 1.5], "O53": [11.77, -0.79, 10.61], "O54": [11.85, 0.47, 5.69], "O55": [2.2, 6.17, 1.03], "O56": [5.01, 5.5, 3.34], "O57": [4.21, 12.28, 4.95], "O58": [10.28, 10.19, 9.89], "O59": [10.66, 4.45, 6.4], "O60": [8.38, 12.39, 1.83], "O61": [3.65, 6.07, 6.01], "O62": [10.01, 11.61, 3.8], "O63": [8.9, 14.14, 9.65], "O64": [2.97, 7.12, 3.47], "O65": [6.19, 7.43, 1.42], "O66": [2.41, 10.97, 12.31], "O67": [12.0, 5.85, 4.47], "O68": [-0.27, 11.7, 8.21], "O69": [11.75, 3.27, 4.19], "O70": [9.22, 2.01, 4.72], "O71": [12.84, 6.61, 9.52], "O72": [7.07, 1.95, 2.59], "O73": [10.3, 7.69, 5.16], "O74": [7.84, -1.38, 4.37], "O75": [8.83, 7.29, 0.8], "O76": [4.69, 13.44, 13.09], "O77": [9.98, 12.03, 7.99], "O78": [1.44, 8.76, 0.42], "O79": [9.42, 1.2, 13.67], "O80": [9.31, 9.51, 7.31], "O81": [12.42, 10.51, 11.88], "W82": [10.42, 0.08, 0.76], "W83": [8.84, 8.55, 5.81], "W84": [10.17, 8.3, 1.12], "W85": [11.03, 10.37, 7.79], "W86": [3.24, 5.53, 4.47], "W87": [8.04, 2.96, 0.77], "W88": [10.68, 10.76, 11.52], "W89": [5.53, 9.05, 2.37], "W90": [1.42, 12.69, 8.39], "W91": [2.29, 7.68, 1.8], "W92": [10.35, 13.43, 9.11], "W93": [3.25, 9.88, 10.64], "W94": [4.38, 12.97, 6.67], "W95": [8.23, 11.22, 3.16], "W96": [5.67, 1.24, 1.8], "W97": [4.19, 11.71, 12.94], "W98": [12.21, 4.47, 5.7], "W99": [10.27, 2.46, 3.47], "W100": [3.35, 1.84, 4.35], "W101": [12.07, 7.75, 4.24], "W102": [3.25, 11.8, 3.35], "W103": [0.23, 1.73, 6.3], "W104": [11.56, 11.19, 2.84], "W105": [6.52, 5.95, 2.47], "W106": [3.18, 10.04, 7.29], "W107": [0.15, 7.91, 7.59], "Co108": [0.79, 9.82, 12.6]}}, "gap_in_hse06_ev": 3.77, "gap_in_r2scan_ev": 2.73, "levels": [{"charges": "0/−1", "above_valence_edge_in_hse06_ev": 1.3, "below_conduction_edge_in_hse06_ev": 2.46, "above_valence_edge_in_r2scan_ev": 0.68, "notes_on_hse06": ["Here the spin changes on the atoms beside the Co, and hardly on the Co itself."]}, {"charges": "−1/−2", "above_valence_edge_in_hse06_ev": 1.6, "below_conduction_edge_in_hse06_ev": 2.17, "above_valence_edge_in_r2scan_ev": 0.7}, {"charges": "−2/−3", "above_valence_edge_in_hse06_ev": 1.41, "below_conduction_edge_in_hse06_ev": 2.36, "above_valence_edge_in_r2scan_ev": 1.25, "notes_on_hse06": ["Here the spin changes on the atoms beside the Co, and hardly on the Co itself."]}, {"charges": "−3/−4", "above_valence_edge_in_hse06_ev": 2.49, "below_conduction_edge_in_hse06_ev": 1.27, "above_valence_edge_in_r2scan_ev": 2.09}, {"charges": "−1/−3", "above_valence_edge_in_hse06_ev": 1.5, "below_conduction_edge_in_hse06_ev": 2.26, "above_valence_edge_in_r2scan_ev": 0.98}], "vertical_levels": [{"from_charge": "0", "to_charge": "−1", "above_valence_edge_in_hse06_ev": 2.98, "below_conduction_edge_in_hse06_ev": 0.79}, {"from_charge": "−1", "to_charge": "−2", "above_valence_edge_in_hse06_ev": 3.79, "below_conduction_edge_in_hse06_ev": -0.02, "notes_on_hse06": ["Here it lies within the conduction band."]}, {"from_charge": "−2", "to_charge": "−3", "above_valence_edge_in_hse06_ev": 3.2, "below_conduction_edge_in_hse06_ev": 0.57}, {"from_charge": "−3", "to_charge": "−4", "above_valence_edge_in_hse06_ev": 3.78, "below_conduction_edge_in_hse06_ev": -0.01, "notes_on_hse06": ["Here it lies within the conduction band."]}, {"from_charge": "−4", "to_charge": "−3", "above_valence_edge_in_hse06_ev": 1.59, "below_conduction_edge_in_hse06_ev": 2.17}], "states_in_hse06": [{"charge": "0", "unpaired_electrons": 1, "carriers": "on or beside the defect", "lowest_of_the_charges_tried_at_fermi_levels": "below 1.30 eV", "formation_energy_in_r2scan_ev": 8.36, "bonds_of_the_added_Co": "O at 1.79, O at 1.82, O at 1.85, O at 1.86, O at 1.92 Å", "new_bonds_between_anions": ["O11–O66 at 1.46 Å"], "atoms_with_most_spin": [{"atom": "O6", "spin": 0.86, "from_the_added_atom_angstrom": 1.8, "bonds": "Co at 1.79, W at 2.09 Å"}], "other_minima": [{"uncorrected_energy_over_this_in_hse06_ev": 0.06, "unpaired_electrons": 1}, {"uncorrected_energy_over_this_in_hse06_ev": 0.71, "unpaired_electrons": 3}, {"uncorrected_energy_over_this_in_hse06_ev": 0.72, "unpaired_electrons": 1}], "unpaired_electrons_tried_in_either_method": [1, 3], "starts": {"HSE06": 4, "r²SCAN": 21}, "largest_force_ev_per_angstrom": 0.022, "relaxed_positions_of_atoms_that_moved_over_0.15_angstrom": {"O1": [1.62, 5.3, 4.73], "O2": [4.55, 10.56, 2.78], "O3": [9.73, 9.55, 2.15], "O4": [11.09, 11.87, 1.37], "O5": [0.19, 6.36, 6.82], "O6": [12.67, 10.12, 1.47], "O7": [2.88, 13.65, 7.37], "O8": [0.72, 7.92, 2.88], "O10": [9.83, 11.94, 12.32], "O11": [1.47, 9.46, 10.7], "O12": [0.13, 8.56, 5.52], "O13": [5.69, 10.94, 0.01], "O14": [7.7, 4.39, 1.89], "O15": [9.95, 3.07, 2.43], "O16": [4.4, 1.49, 5.2], "O17": [1.73, 8.8, 7.82], "O18": [1.01, 0.36, 6.79], "O19": [3.39, 3.69, 3.58], "O20": [5.01, 12.95, 1.77], "O21": [12.37, 0.43, 12.98], "O22": [4.1, 8.88, 11.51], "O23": [7.78, 6.47, 3.82], "O24": [12.64, 12.08, 3.64], "O25": [4.15, 11.6, 11.27], "O26": [11.63, 1.21, 7.62], "O27": [1.95, 10.96, 3.29], "O28": [1.86, 11.27, 6.55], "O29": [3.59, 9.23, 5.89], "O30": [7.02, 2.47, 0.28], "O32": [0.57, 3.47, 6.27], "O33": [1.65, 0.53, 9.54], "O34": [11.82, 7.76, 13.36], "O35": [10.84, 7.19, 2.85], "O36": [5.44, 8.33, 3.92], "O37": [4.49, 11.48, 7.14], "O38": [1.79, 1.82, 4.68], "O39": [4.83, 2.12, 2.29], "O40": [9.49, 8.99, 12.59], "O41": [11.93, 9.4, 3.84], "O42": [2.31, 11.56, 9.09], "O43": [6.33, 0.44, 6.75], "O44": [9.39, 3.94, -0.23], "O45": [3.2, 0.29, 2.97], "O47": [7.69, 7.46, 6.43], "O48": [11.34, 10.81, 6.37], "O49": [11.05, 0.72, 2.51], "O50": [3.92, 9.6, 8.93], "O52": [3.05, 11.77, 0.92], "O53": [10.71, 0.77, 10.37], "O54": [11.98, 0.75, 5.01], "O55": [2.18, 6.21, 0.86], "O56": [5.35, 5.43, 3.11], "O57": [4.01, 12.4, 4.57], "O58": [10.14, 10.07, 10.0], "O59": [10.99, 4.11, 6.72], "O60": [8.51, 12.19, 1.77], "O61": [4.11, 5.78, 5.65], "O63": [8.14, 14.39, 8.3], "O64": [3.07, 7.03, 3.27], "O66": [1.68, 10.55, 11.66], "O67": [11.93, 5.78, 4.78], "O68": [-0.34, 11.82, 8.34], "O69": [12.01, 3.26, 4.36], "O70": [9.53, 1.79, 4.82], "O71": [12.77, 6.75, 9.67], "O72": [7.52, 1.46, 2.57], "O73": [10.36, 7.78, 5.38], "O75": [8.66, 6.85, 1.24], "O76": [5.61, 13.65, 12.61], "O77": [9.87, 12.02, 8.28], "O78": [1.25, 8.69, 0.42], "O79": [9.83, 1.14, 13.63], "O81": [12.01, 10.01, 12.09], "W82": [10.69, -0.09, 0.76], "W84": [10.03, 7.93, 1.45], "W85": [10.91, 10.47, 7.96], "W86": [3.3, 5.5, 4.2], "W87": [8.69, 3.02, 0.97], "W88": [10.32, 10.25, 11.74], "W89": [5.47, 8.91, 2.35], "W90": [1.31, 12.78, 8.23], "W91": [2.17, 7.72, 1.6], "W92": [9.71, 13.85, 8.6], "W93": [3.32, 10.04, 10.59], "W94": [4.25, 13.08, 6.29], "W96": [6.17, 1.28, 1.52], "W97": [4.91, 12.01, 12.93], "W98": [12.43, 4.44, 5.92], "W99": [10.78, 2.06, 3.74], "W100": [3.37, 1.87, 3.88], "W101": [12.14, 7.63, 4.39], "W102": [3.31, 11.87, 2.88], "W103": [0.2, 1.73, 5.98], "W104": [11.52, 11.02, 2.97], "W105": [6.92, 5.95, 2.47], "W106": [3.05, 10.13, 7.2], "W107": [0.14, 7.99, 7.73], "Co108": [0.38, 9.59, 12.69]}}, {"charge": "−1", "unpaired_electrons": 0, "carriers": "on or beside the defect", "lowest_of_the_charges_tried_at_fermi_levels": "above 1.30 eV and below 1.50 eV", "formation_energy_in_r2scan_ev": 9.03, "correction_included_in_hse06_ev": 0.04, "bonds_of_the_added_Co": "O at 1.79, O at 1.84, O at 1.87, O at 1.87, O at 1.91 Å", "new_bonds_between_anions": ["O11–O66 at 1.46 Å"], "other_minima": [{"uncorrected_energy_over_this_in_hse06_ev": 0.38, "unpaired_electrons": 0}, {"uncorrected_energy_over_this_in_hse06_ev": 0.59, "unpaired_electrons": 4}, {"uncorrected_energy_over_this_in_hse06_ev": 0.62, "unpaired_electrons": 2}, {"uncorrected_energy_over_this_in_hse06_ev": 0.85, "unpaired_electrons": 2}, {"uncorrected_energy_over_this_in_hse06_ev": 0.9, "unpaired_electrons": 4}, {"uncorrected_energy_over_this_in_hse06_ev": 1.09, "unpaired_electrons": 4}, {"uncorrected_energy_over_this_in_hse06_ev": 1.64, "unpaired_electrons": 0}], "unpaired_electrons_tried_in_either_method": [0, 2, 4], "starts": {"HSE06": 11, "r²SCAN": 30}, "largest_force_ev_per_angstrom": 0.03, "relaxed_positions_of_atoms_that_moved_over_0.15_angstrom": {"O1": [1.63, 5.27, 4.75], "O2": [4.58, 10.59, 2.84], "O3": [9.72, 9.55, 2.03], "O4": [11.02, 11.99, 1.28], "O5": [0.2, 6.37, 6.83], "O6": [12.57, 9.95, 1.52], "O7": [2.85, 13.68, 7.41], "O8": [0.7, 8.05, 2.9], "O9": [7.04, 9.88, 2.27], "O10": [9.77, 11.97, 12.25], "O11": [1.38, 9.51, 10.74], "O12": [0.14, 8.58, 5.56], "O13": [5.65, 10.93, 0.04], "O14": [7.59, 4.4, 1.91], "O15": [9.88, 3.13, 2.45], "O16": [4.4, 1.5, 5.26], "O17": [1.72, 8.81, 7.85], "O18": [0.98, 0.38, 6.81], "O19": [3.42, 3.7, 3.67], "O20": [4.99, 12.97, 1.8], "O21": [12.25, 0.54, 12.9], "O22": [4.0, 8.89, 11.57], "O23": [7.77, 6.46, 3.85], "O24": [12.76, 12.02, 3.39], "O25": [4.08, 11.61, 11.34], "O26": [11.54, 1.19, 7.52], "O27": [1.99, 10.94, 3.42], "O28": [1.85, 11.29, 6.58], "O29": [3.61, 9.27, 5.95], "O30": [6.94, 2.51, 0.3], "O31": [-1.16, 9.31, 7.71], "O32": [0.53, 3.45, 6.27], "O33": [1.61, 0.56, 9.56], "O34": [11.76, 7.67, 13.32], "O35": [10.83, 7.21, 2.89], "O36": [5.48, 8.36, 3.96], "O37": [4.46, 11.51, 7.22], "O38": [1.78, 1.82, 4.68], "O39": [4.75, 2.13, 2.29], "O40": [9.36, 9.02, 12.5], "O41": [11.8, 9.44, 3.99], "O42": [2.26, 11.59, 9.12], "O43": [6.3, 0.48, 6.84], "O44": [9.33, 3.98, -0.21], "O45": [3.22, 0.28, 3.05], "O47": [7.63, 7.48, 6.44], "O48": [11.32, 10.89, 6.39], "O49": [10.98, 0.79, 2.46], "O50": [3.88, 9.63, 9.0], "O52": [3.02, 11.75, 1.0], "O53": [10.73, 0.84, 10.31], "O54": [11.99, 0.75, 4.94], "O56": [5.29, 5.47, 3.18], "O57": [4.05, 12.42, 4.64], "O58": [10.14, 10.07, 9.97], "O59": [10.99, 4.16, 6.68], "O60": [8.43, 12.21, 1.7], "O61": [4.09, 5.85, 5.71], "O62": [10.05, 11.45, 3.68], "O63": [8.08, 14.4, 8.31], "O66": [1.61, 10.58, 11.71], "O67": [11.99, 5.8, 4.75], "O68": [-0.38, 11.85, 8.36], "O69": [12.01, 3.28, 4.33], "O70": [9.52, 1.79, 4.82], "O71": [12.72, 6.77, 9.66], "O72": [7.45, 1.51, 2.61], "O73": [10.35, 7.66, 5.46], "O75": [8.63, 6.83, 1.27], "O76": [5.57, 13.65, 12.64], "O77": [9.81, 12.03, 8.31], "O78": [1.24, 8.62, 0.38], "O79": [9.72, 1.19, 13.64], "O81": [11.93, 9.98, 12.15], "W82": [10.63, -0.07, 0.7], "W84": [10.03, 7.89, 1.46], "W85": [10.87, 10.49, 7.96], "W86": [3.32, 5.55, 4.25], "W87": [8.63, 3.03, 0.99], "W88": [10.26, 10.26, 11.72], "W90": [1.26, 12.8, 8.25], "W91": [2.15, 7.76, 1.64], "W92": [9.67, 13.86, 8.57], "W93": [3.25, 10.07, 10.64], "W94": [4.23, 13.1, 6.35], "W96": [6.12, 1.31, 1.53], "W97": [4.88, 12.0, 13.0], "W98": [12.44, 4.47, 5.88], "W99": [10.75, 2.08, 3.71], "W100": [3.38, 1.89, 3.92], "W101": [12.12, 7.72, 4.43], "W102": [3.31, 11.87, 2.96], "W103": [0.17, 1.72, 5.95], "W104": [11.64, 10.94, 2.73], "W105": [6.87, 5.97, 2.51], "W106": [3.03, 10.16, 7.25], "W107": [0.12, 8.0, 7.72], "Co108": [0.34, 9.52, 12.67]}}, {"charge": "−2", "unpaired_electrons": 5, "carriers": "on or beside the defect", "formation_energy_in_r2scan_ev": 9.74, "correction_included_in_hse06_ev": 0.18, "bonds_of_the_added_Co": "O at 1.86, O at 1.88, O at 1.95, O at 2.04, O at 2.06, O at 2.23 Å", "atoms_with_most_spin": [{"atom": "Co108", "spin": 3.23}, {"atom": "O34", "spin": 0.94, "from_the_added_atom_angstrom": 2.0, "bonds": "W at 1.99, Co at 2.04 Å"}, {"atom": "O11", "spin": 0.21, "from_the_added_atom_angstrom": 1.9, "bonds": "W at 1.83, Co at 1.88 Å"}, {"atom": "O6", "spin": 0.19, "from_the_added_atom_angstrom": 1.9, "bonds": "Co at 1.86, W at 1.86 Å"}], "other_minima": [{"uncorrected_energy_over_this_in_hse06_ev": 0.0, "unpaired_electrons": 3}, {"uncorrected_energy_over_this_in_hse06_ev": 0.19, "unpaired_electrons": 1}, {"uncorrected_energy_over_this_in_hse06_ev": 0.21, "unpaired_electrons": 3, "carriers": "some trapped elsewhere in the film"}, {"uncorrected_energy_over_this_in_hse06_ev": 0.22, "unpaired_electrons": 3}, {"uncorrected_energy_over_this_in_hse06_ev": 0.87, "unpaired_electrons": 1}, {"uncorrected_energy_over_this_in_hse06_ev": 1.42, "unpaired_electrons": 5, "carriers": "some trapped elsewhere in the film"}], "unpaired_electrons_tried_in_either_method": [1, 3, 5], "starts": {"HSE06": 9, "r²SCAN": 19}, "largest_force_ev_per_angstrom": 0.02, "relaxed_positions_of_atoms_that_moved_over_0.15_angstrom": {"O6": [12.39, 10.14, 1.34], "O19": [3.56, 3.67, 4.28], "O24": [12.77, 12.06, 3.41], "O26": [11.91, 1.22, 8.27], "O29": [3.97, 9.37, 6.01], "O34": [12.07, 7.92, 12.84], "O40": [10.27, 9.4, 12.48], "O53": [11.6, -0.7, 10.55], "O63": [8.71, 14.08, 9.4], "O66": [2.56, 10.93, 12.35], "O70": [9.11, 2.14, 4.71], "O71": [13.03, 6.58, 9.47], "O81": [12.44, 10.78, 11.79], "W92": [10.21, 13.41, 8.98], "W104": [11.58, 11.08, 2.73]}}, {"charge": "−3", "unpaired_electrons": 4, "carriers": "on or beside the defect", "lowest_of_the_charges_tried_at_fermi_levels": "above 1.50 eV and below 2.49 eV", "formation_energy_in_r2scan_ev": 10.98, "correction_included_in_hse06_ev": 0.34, "bonds_of_the_added_Co": "O at 1.89, O at 1.89, O at 1.95, O at 1.96, O at 2.16, O at 2.18 Å", "atoms_with_most_spin": [{"atom": "Co108", "spin": 3.24}, {"atom": "O11", "spin": 0.19, "from_the_added_atom_angstrom": 1.9, "bonds": "W at 1.82, Co at 1.89 Å"}, {"atom": "O6", "spin": 0.15, "from_the_added_atom_angstrom": 1.9, "bonds": "W at 1.82, Co at 1.89 Å"}, {"atom": "O34", "spin": 0.12, "from_the_added_atom_angstrom": 1.9, "bonds": "W at 1.79, Co at 1.95 Å"}], "other_minima": [{"uncorrected_energy_over_this_in_hse06_ev": 0.29, "unpaired_electrons": 0}, {"uncorrected_energy_over_this_in_hse06_ev": 0.37, "unpaired_electrons": 2}], "unpaired_electrons_tried_in_either_method": [0, 2, 4], "starts": {"HSE06": 4, "r²SCAN": 15}, "largest_force_ev_per_angstrom": 0.022, "relaxed_positions_of_atoms_that_moved_over_0.15_angstrom": {"O19": [3.57, 3.65, 4.24], "O21": [11.94, 0.93, 13.05], "O24": [12.77, 12.1, 3.48], "O25": [4.57, 11.25, 11.09], "O29": [3.95, 9.35, 6.03], "O39": [4.2, 2.04, 2.42], "O49": [10.61, 1.04, 2.64], "O53": [11.63, -0.65, 10.54], "O63": [8.74, 14.15, 9.45], "O66": [2.6, 10.93, 12.33], "O70": [9.09, 2.17, 4.74], "O74": [7.98, -1.44, 4.38], "O75": [8.95, 7.22, 0.68], "W92": [10.23, 13.46, 9.0], "W104": [11.65, 11.09, 2.72]}}, {"charge": "−4", "unpaired_electrons": 3, "carriers": "on or beside the defect", "lowest_of_the_charges_tried_at_fermi_levels": "above 2.49 eV", "formation_energy_in_r2scan_ev": 13.08, "correction_included_in_hse06_ev": 0.5, "bonds_of_the_added_Co": "O at 2.00, O at 2.03, O at 2.04, O at 2.10, O at 2.21, O at 2.22 Å", "atoms_with_most_spin": [{"atom": "Co108", "spin": 2.75}], "unpaired_electrons_tried_in_either_method": [1, 3], "starts": {"HSE06": 2, "r²SCAN": 12}, "largest_force_ev_per_angstrom": 0.025, "relaxed_positions_of_atoms_that_moved_over_0.15_angstrom": {"O1": [1.44, 4.94, 4.27], "O4": [10.98, 12.4, 1.55], "O5": [0.56, 6.35, 6.3], "O6": [12.5, 10.24, 1.57], "O8": [0.63, 8.19, 2.93], "O10": [9.7, 12.24, 12.47], "O11": [1.59, 9.21, 10.72], "O12": [-0.36, 8.49, 5.52], "O13": [5.14, 10.53, 0.5], "O14": [6.9, 4.56, 1.36], "O15": [9.24, 3.51, 2.23], "O18": [1.35, 0.5, 7.08], "O19": [3.63, 3.57, 4.12], "O21": [11.94, 0.99, 13.23], "O22": [4.07, 8.42, 11.48], "O23": [7.65, 6.12, 3.53], "O24": [12.71, 12.06, 3.62], "O25": [4.73, 11.13, 11.1], "O31": [-0.89, 9.44, 7.78], "O33": [1.85, 0.49, 9.85], "O34": [11.96, 7.96, 13.04], "O35": [10.84, 7.47, 2.56], "O39": [4.16, 1.93, 2.31], "O40": [9.98, 9.54, 12.5], "O41": [11.65, 9.5, 4.01], "O42": [2.38, 11.47, 9.35], "O47": [7.55, 7.62, 6.53], "O48": [11.73, 10.85, 6.33], "O49": [10.46, 1.05, 2.77], "O51": [3.85, 8.42, 1.64], "O52": [2.99, 11.71, 1.48], "O53": [11.64, -0.59, 10.63], "O55": [2.12, 6.11, 1.26], "O56": [4.86, 5.52, 3.16], "O59": [10.97, 4.57, 6.65], "O61": [3.57, 5.74, 5.9], "O63": [8.83, 14.3, 9.44], "O64": [2.83, 7.17, 3.67], "O66": [2.71, 10.81, 12.3], "O68": [-0.21, 11.95, 8.37], "O69": [11.58, 3.26, 4.27], "O70": [8.97, 2.29, 4.84], "O71": [12.46, 6.43, 8.99], "O72": [6.96, 2.0, 2.5], "O73": [10.04, 7.49, 5.14], "O75": [8.89, 7.28, 0.64], "O76": [4.9, 13.24, 13.04], "O78": [1.42, 8.62, 0.51], "O80": [9.54, 9.54, 7.26], "O81": [12.34, 10.7, 11.88], "W82": [10.41, 0.12, 0.93], "W85": [11.18, 10.46, 7.87], "W86": [3.14, 5.5, 4.29], "W90": [1.51, 12.77, 8.49], "W91": [2.15, 7.72, 1.81], "W93": [3.28, 9.7, 10.7], "W97": [4.4, 11.48, 12.86], "W98": [12.37, 4.52, 5.68], "W99": [10.06, 2.58, 3.57], "W101": [11.83, 7.7, 4.13], "W107": [0.21, 7.95, 7.28]}}]}